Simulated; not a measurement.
{"formula": "YCu2Zn2", "space_group": "I4/mmm", "property": "optical response and colour of a metal", "method": {"name": "r²SCAN", "program": "dft", "known_error": "In our tests on 21 metals, its reflectance near 633 nm missed the measured one by 4 percentage points in the median, but by 19 to 28 in copper, TiN and AuAl₂, and in an earlier test by 38 in VN."}, "notes": ["The spectrum is that of independent particles, without local fields or spin–orbit coupling. The free electrons' damping isn't calculated, but taken as 0.1 eV. The transitions between bands are smeared by 0.1 eV, and their lifetimes, which would smooth peaks and dips, are left out.", "A reflectance is a flat surface's at normal incidence, and the colour is that of its mirror reflection in daylight. They and ε are means over polarisations. The film is free-standing and has that mean ε, and the sunlight is AM1.5G. The sphere is far smaller than the wavelength, and a value for a range is a mean over photon energy.", "r²SCAN puts the filled d bands of Cu too high, so any transitions from them begin too low, in a true metal by some tenths of an eV.", "The lowest plasmon is taken as the first energy at which ε₁ rises through zero with an ε₂ under 2, or under 5 if that zero is sharp. The strongest peak of energy loss can lie far higher. Over 8 eV ε₁ often grazes zero, so the plasmon can be many eV wide, and another zero could have counted. Its energy hasn't been tested against measurement."], "structure": {"cell": {"a": 3.902, "c": 10.905}, "sites": [["Y", "2a", 0, 0, 0], ["Cu", "4e", 0, 0, 0.3906], ["Zn", "4d", 0, 0.5, 0.25]], "relaxed_in": "r²SCAN", "starting_structure": "a calculated one from the Alexandria database"}, "values": {"unscreened_plasma_energy_of_free_electrons_eV": 6.76, "least_unscreened_plasma_energy_over_polarisations_eV": 6.04, "polarisation_of_plasmon_and_onset": "across c", "lowest_plasmon_eV": 12.88, "interband_onset_eV": null, "reflectance_percent": {"450 nm": 44, "550 nm": 74, "633 nm": 80, "650 nm": 81}, "permittivity_at_633_nm": {"ε1": -14, "ε2": 7.6}, "interband_ε2": {"0.5 eV": 90, "0.75 eV": 41, "1 eV": 35, "1.25 eV": 22, "1.5 eV": 11, "2 eV": 6.8, "3 eV": 6.5, "5 eV": 5.6}, "plasmonic_quality_−ε1/ε2_at_633_nm": 1.9, "colour_CIELAB": {"L*": 89, "a*": -4, "b*": 24, "C*": 24}, "sunlight_absorbed_by_an_opaque_piece_percent": 23, "daylight_through_a_10_nm_film_percent": 45, "width_of_hyperbolic_range_eV": 0.0, "absorption_of_a_small_sphere_in_water_um2_per_um3": {"400 to 700 nm": 31, "700 to 1350 nm": 2.2}, "mean_interband_ε2_from_800_to_2500_nm": 34}, "ground_state": {"method": "r²SCAN", "program": "dft", "energy_above_hull_meV_per_atom": 55, "magnetic_order": "none"}, "notes_on_the_results": {"notes": ["The free electrons' plasma energy is 6.76 eV (7.1 across c and 6.0 along c). The plasmon is given for light polarised across c, where the crystal conducts best. With the transitions between bands, the lowest plasmon lies at 12.88 eV, where that polarisation's ε₁ rises through zero and ε₂, with the free electrons' part, is 0.69. By axis, the lowest plasmons are: none under 8 eV across c and 2.69 eV along c.", "Up to 8 eV, the mean ε₂ of the transitions between bands has local peaks of 10 at 4.1 eV and 3.7 at 7.2 eV. For light polarised across c, the ε₂ of the transitions between bands is already over 1 at 0.3 eV, the lowest energy that is looked at, so no onset is given. A clear window, in which it stays under 1 just above the plasmon, is looked for only where the plasmon lies under 5 eV.", "Between 0.5 and 5 eV, a small sphere of it in water absorbs with its most prominent peak at 2.68 eV, where its cross-section for each volume is 50 μm² per μm³ and ε is −5.0 + 5.0i for the polarisation that absorbs most. By 5 eV that cross-section has risen further, to 92. The sphere's plasmon needs ε₁ near −3.5 and a small ε₂.", "From 2.70 eV to 4.09 eV, ε₁ is negative for one polarisation and positive for another. But to count as hyperbolic it has to be larger in size than ε₂ in both, and no such range is 0.05 eV wide. Within that stretch it comes nearest at 2.91 eV, where ε is −2.8 + 6.3i across c and 2.3 + 6.0i along c."]}, "run_times": {"this_property": ["r²SCAN single point with independent-particle optics (5 atoms, 800 k-points, 400-point k-mesh for the optics, 70 bands, k·p interpolation between the k-points): 48 s on 4 vCPUs (AMD EPYC)."]}}